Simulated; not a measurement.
{"formula": "RbAgSe4", "space_group": "P2_12_12_1", "property": "point defect", "of": {"defect": "S on Se's site", "site": ["Se", "4a", 0.1301, 0.6825, 0.6153]}, "method": {"name": "r²SCAN+rVV10 supercell at one k-point, searched from several starting structures in PBEsol, corrected for its size, and set against HSE06's band edges", "program": "VASP 6.6.1, with our DFT code for the band edges and the permittivity, and pydefect 0.10.1 for the correction"}, "notes": ["Charges from +2 to −2 were calculated, in a supercell of 48 atoms whose images lie 10.6 Å apart. There, at one mean-value k-point, away from Γ, VASP relaxed 19 defect structures with PBEsol, and then, with r²SCAN+rVV10, the best at each charge that the defect held. A relaxation stops, often at its first step in the second functional, once it is predicted to gain under 4 meV more in the first or 8 meV in the second, and that gain is counted. One that runs out of steps may have up to 50 meV left. The size correction (after Kumagai and Oba) uses a static permittivity of 8.6 to 9.8 by axis. Of three sites it is on the one that is lowest at a charge of 0, by 0.03 and 0.06 eV in PBEsol. Its other charges were started only there, and on another site its levels may differ. Of the four sites that Se has, only three were calculated.", "An electron that might trap itself beside it wasn't sought. Only the nearest neighbours are listed, so longer bonds may be left out.", "The remaining notes are on the crystal's structure and ground state.", "r²SCAN+rVV10 puts Cu's and Ag's filled d levels too high, so such a compound's gap is typically 0.6 to 1.1 eV too narrow, and can close."], "caution": "Some of these results are doubtful; see the notes after them.", "structure": {"cell": {"a": 5.765, "b": 8.852, "c": 13.274}, "sites": [["Rb", "4a", 0.1654, 0.055, 0.3388], ["Ag", "4a", 0.0353, 0.1349, 0.0661], ["Se", "4a", 0.0873, 0.5799, 0.9227], ["Se", "4a", 0.1301, 0.6825, 0.6153], ["Se", "4a", 0.135, 0.3626, 0.8168], ["Se", "4a", 0.1917, 0.8617, 0.1034]], "relaxed_in": "r²SCAN+rVV10", "starting_structure": "a measured one from the Crystallography Open Database"}, "values": {"stable_charges": null, "transition_levels": null, "formation_energy_with_fermi_level_at_valence_band_top_eV": null, "formation_energy_with_fermi_level_in_mid_gap_eV": null}, "ground_state": {"method": "r²SCAN+rVV10", "program": "our DFT code", "energy_above_hull_meV_per_atom": 0, "magnetic_order": "none"}, "notes_on_the_results": {"notes": ["The band edges are HSE06's, by our DFT code, 1.9 eV apart. Aligned by the mean electrostatic potential, HSE06's valence-band top lies 0.32 eV below r²SCAN+rVV10's, and its conduction-band bottom 0.28 eV above r²SCAN+rVV10's, whose gap is 1.35 eV with the supercell's settings. Unless it is said below, a deep level stays put while those edges move, so its depth changes by that edge's shift.", "The defect's levels aren't settled, since at a charge of −2 the whole cell rearranged. Started from the same rearrangement, the perfect supercell gains nothing that matters in PBEsol, so the rearrangement is the defect's own, and reaches too far for this cell.", "The study goes on without counting those runs of the defect, so none of the numbers below is settled. As the Fermi level rises through the gap, the defect's charge goes from 0 to −1. (0/−1) lies 1.68 eV above the valence-band top and 0.27 eV below the conduction-band bottom.", "At a charge of 0, it has 1 Se at 2.23 Å and 2 Ag at 2.51 Å, where Se had 1 Se at 2.39 Å and 2 Ag at 2.61 Å. At a charge of −1, with one unpaired electron and 78% of the atoms' spin on two Se, it has 1 Se at 2.23 Å and 2 Ag at 2.48 to 2.51 Å, where Se had 1 Se at 2.39 Å and 2 Ag at 2.61 Å.", "Formation energy, not settled: 0.07 eV with the Fermi level in mid-gap (0.07 eV at the valence-band top and −0.20 eV at the conduction-band bottom), under the conditions of growth that favour the defect most, with chemical potentials, counted from the elements at 0 K, of −0.08 eV for S and −0.03 eV for Se, in equilibrium with solid Rb₂Se₅ from the Materials Project and solid Rb₂S₅ from the Materials Project. Where the energy is below zero, the defect would form until it had moved the Fermi level.", "At a charge of −1 the defect can capture a hole from the valence-band top, which frees 1.68 eV. Its luminescence isn't settled, since its levels aren't, so these numbers are only for information. The atoms then move, by 6.8 amu^½ Å in mass-weighted distance, and give 0.69 eV to phonons, so the emission peaks at 0.99 eV. Of that relaxation, 0.04 eV is the correction for the cell's size, mostly for the ions' polarisation beyond it. The motion and its forces are only those within the cell. By the forces that set off that motion, the phonons' mean energy is 11 meV, and so the Huang–Rhys factor is 63. That makes the band 0.20 eV wide at half its height in the cold, and 0.45 eV at 300 K. The two states' parabolas cross 0.36 eV up, which is the classical barrier to capture without light. Any error in HSE06's gap passes into these energies.", "At a charge of −2 at least one starting structure didn't settle, or rearranged the whole cell, and is left out.", "These further numbers aren't settled. Another state at a charge of −2 isn't counted, since the whole cell rearranged. If it is counted, then by r²SCAN+rVV10's own states, at 0, −1 and −2, (0/−2) lies 0.38 eV below the conduction-band bottom."], "on_the_method": {"known_error": "This sort of defect wasn't checked systematically, but donors' levels deeper than 0.1 eV were 0.4 eV from measured ones on average, and anion vacancies' 0.6 eV; formation energies were 0.5 eV off for Schottky and Frenkel pairs, nearly all in halides, and a like calculation of neutral oxygen vacancies was 0.8 eV off."}}, "run_times": {"this_property": ["Our DFT code, r²SCAN single point (24 atoms, 16 k-points): 30 s on 4 vCPUs (AMD EPYC).", "Our DFT code, r²SCAN single point (24 atoms, 60 k-points): 22 s on 16 vCPUs (AMD EPYC).", "Our DFT code, r²SCAN single point with band energies, 2 runs (24 atoms, 16 k-points): 21 s (bands at 21 k-points) and 38 s (bands at 43 k-points) on 16 vCPUs (AMD EPYC).", "Our DFT code, r²SCAN single point with band energies, 2 runs (24 atoms): 36 s (16 k-points, bands at 6 k-points) and 49 s (32 k-points, bands at 4 k-points) on 4 vCPUs (AMD EPYC).", "Our DFT code, HSE06 single point with band energies (24 atoms, 16 k-points, bands at 3 k-points): 4.8 min on 32 vCPUs (AMD EPYC).", "Our DFT code, r²SCAN DFPT Γ-point phonons, permittivity and Born charges with their ground state (24 atoms, 36 k-points, further k-points of its own for the field's response): 6.9 min on 16 vCPUs (AMD EPYC).", "pydefect, finite-size charge corrections, 17 runs: 2 s each on 4 vCPUs, summing to 34 s.", "Its runs, timed or not, include those on the perfect crystal, and any on an element, but not those behind its hull of competing phases."]}}